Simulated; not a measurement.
{"series": "Knocking atoms off bare Ru(0001), then modified (added O: 9 in the cell, or 11.9 per nm²), along the normal", "what_changes": "the kicked atoms", "about": "These values are gathered from the members' own records, and the series may have further members that aren't given here. A pair of members is compared in the methods that have both. The methods disagree on it if two put it in opposite orders, each by more than any stated margin, and it's otherwise too close to tell if one is within that margin. Signs are counted likewise. A percentage is null where the mean size is within the margin. Agreement between methods doesn't show that they're right.", "quantities": [{"quantity": "the least kick that takes it off, in eV", "methods_and_checks": ["Molecular dynamics in r²SCAN in VASP, on few k-points, with each threshold found to within 3%. Where surfaces are compared, each has one site, chosen for its few bonds to the host, and beside a foreign atom if any is. It needn't be the easiest site. A group's atoms all get the same velocity, and the threshold for a recoil of just one of them could be quite different. A sample was searched again in other functionals. Three thresholds in r²SCAN were checked against electron-beam damage. A threshold's largest part is the energy to free an atom, which was checked by 24 elements' cohesive energies, without zero-point or spin–orbit terms. In r²SCAN those are a mean of 0.36 eV (6%) off, and the differences between elements 0.51 eV (25%), of which 94% have the right sign. The three thresholds meet the marks that were set beforehand, but those differences miss theirs, of 20%, so a comparison between elemental solids is rough."], "members": [{"member": "O from atom 36, with 3 bonds to Ru", "r²SCAN": 5.25}, {"member": "Ru from atom 32, with 12 bonds to O and Ru", "note": "It probably has to squeeze past another atom. Its own record lists doubts.", "r²SCAN": 9.91, "PBEsol": 11.7, "RPBE": 9.69}, {"member": "RuO from atom 32, with 13 bonds to O and Ru", "note": "Ru leaves. It probably has to squeeze past another atom.", "r²SCAN": 10.4}]}, {"quantity": "the frozen removal energy, in eV", "methods_and_checks": ["In VASP, on few k-points. The energy to take the kicked atoms far away with every atom frozen, theirs and the slab's, as single points on the r²SCAN structure. The slab and the free atoms are each neutral, and each the lowest that a few starting spins led to. The other methods start from r²SCAN's electronic states, and only rVV10 has long-range dispersion. Nothing relaxes, so it's more than a desorption energy. It can't be measured."], "members": [{"member": "O from atom 36, with 3 bonds to Ru", "r²SCAN": 5.06, "r²SCAN+rVV10": 5.2, "PBEsol": 5.79, "RPBE": 4.6}, {"member": "Ru from atom 32, with 12 bonds to O and Ru", "note": "Its own record lists doubts.", "r²SCAN": 9.67, "r²SCAN+rVV10": 10.12, "PBEsol": 11.28, "RPBE": 8.54}, {"member": "RuO from atom 32, with 13 bonds to O and Ru", "r²SCAN": 10.04, "r²SCAN+rVV10": 10.61, "PBEsol": 11.43, "RPBE": 8.32}], "agreement": {"margin": 0.1, "all methods": {"on_each_member's_sign": {"agree": 3, "disagree": 0}, "on_each_pair's_order": {"agree": 2, "disagree": 1}}, "r²SCAN+rVV10 against r²SCAN": {"on_each_member's_sign": {"agree": 3, "disagree": 0}, "on_each_pair's_order": {"agree": 3, "disagree": 0}, "mean_difference": 0.387, "mean_absolute_difference_as_percent_of_the_mean_size": 4.7, "mean_absolute_difference_in_changes_between_members_as_percent_of_their_mean_size": 8.6}, "PBEsol against r²SCAN": {"on_each_member's_sign": {"agree": 3, "disagree": 0}, "on_each_pair's_order": {"agree": 3, "disagree": 0}, "mean_difference": 1.24, "mean_absolute_difference_as_percent_of_the_mean_size": 15.1, "mean_absolute_difference_in_changes_between_members_as_percent_of_their_mean_size": 17.7}, "RPBE against r²SCAN": {"on_each_member's_sign": {"agree": 3, "disagree": 0}, "on_each_pair's_order": {"agree": 2, "disagree": 1}, "mean_difference": -1.1, "mean_absolute_difference_as_percent_of_the_mean_size": 13.4, "mean_absolute_difference_in_changes_between_members_as_percent_of_their_mean_size": 25.3}}}]}